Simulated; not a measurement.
{"formula": "Li2AmSiO4", "space_group": "I-42m", "property": "magnetic ground state among collinear orders", "method": {"name": "r²SCAN", "program": "dft", "known_error": "On compounds of Ce, Yb and the actinides in our tests, it told rightly whether a magnet has a net moment or is an antiferromagnet in 29 of 41, and gave moments to 30 of 43 that have no magnetic order."}, "notes": ["The moments are spins alone, and a site's is that within a sphere whose radius is about 0.4 of its atom's shortest bond.", "The values with spin–orbit coupling rest on a further run, with no atom moved and the spins started along c. All the others leave it out.", "Nearly all the compounds of Am from which the hull is built are copies of like elements' compounds, so a missing competing phase is likelier than usual.", "A partly filled 5f shell has several states in r²SCAN, and a calculation can end in one that is up to 0.1 eV per atom above the lowest, with another gap and another ranking of the magnetic orders. In our tests against measurement, r²SCAN bound trivalent americium too weakly, by about 0.8 eV for each Am atom, and tetravalent by 0.4. So it can make americium divalent where it really isn't.", "The moments on americium are the spins alone, without the orbital moment. In trivalent americium, the usual kind, the orbital moment cancels the spin, so americium may really have no moment.", "r²SCAN puts the filled 5f levels of americium too high and the empty ones too low, so the real gap may be much wider than r²SCAN's, as it was by 1.5 to 2 eV in our tests of three dioxides.", "With spin–orbit coupling a gap in r²SCAN is usually too narrow, so it needn't be nearer the real one than the gap without."], "caution": "Some of these results are doubtful; see the notes after them.", "structure": {"cell": {"a": 5.143, "c": 6.783}, "sites": [["Li", "4d", 0, 0.5, 0.25], ["Am", "2a", 0, 0, 0], ["Si", "2b", 0, 0, 0.5], ["O", "8i", 0.1829, 0.1829, 0.3577]], "relaxed_in": "r²SCAN", "starting_structure": "a guess, made by putting other elements into another crystal's structure, with its cell estimated from like compounds, by learned potentials and a fit to DFT's volumes"}, "values": {"magnetic_order": "ferromagnetic", "kind_of_order_is_decided_in_this_method": true, "net_moment_μB_per_formula_unit": 7.0, "magnetisation_T": 0.91, "site_moments_μB": {"Am": 6.22}, "with_spin_orbit": {"sizes_of_spin_moments_μB": {"Am": 6.04}, "net_spin_moment_μB_per_formula_unit": 6.87}, "without_it_on_the_same_k_points": {"sizes_of_spin_moments_μB": {"Am": 6.22}, "net_spin_moment_μB_per_formula_unit": 7.0}, "list_of_orders": [{"order": "parallel spins", "energy_meV_per_magnetic_atom": 0}, {"order": "spins opposed in half of the Am–Am pairs at 4.97 Å, half at 5.14 Å and all at 6.78 Å", "energy_meV_per_magnetic_atom": 3.3}, {"order": "spins opposed in half of the Am–Am pairs at 4.97 Å, all at 5.14 Å and all at 6.78 Å", "energy_meV_per_magnetic_atom": 3.4}, {"order": "spins opposed in half of the Am–Am pairs at 4.97 Å, half at 5.14 Å and none at 6.78 Å", "energy_meV_per_magnetic_atom": 3.4}, {"order": "spins opposed in all of the Am–Am pairs at 4.97 Å, none at 5.14 Å and none at 6.78 Å", "energy_meV_per_magnetic_atom": 7.9}]}, "ground_state": {"method": "r²SCAN", "program": "dft", "energy_above_hull_meV_per_atom": 10}, "notes_on_the_results": {"notes": ["By their coarse meshes of k-points, the list's energies can be several meV off.", "The pairs that O bridges at over 140° are Am–O–Am at 4.97 Å (141°).", "This is the lowest state found from seven collinear starts. The list's distances and energies, per Am, are from rougher runs with fewer k-points, on the structure relaxed from parallel spins. With the full k-points, and relaxed only where that promised a gain, the best other state lies 3.4 meV per Am higher. The list leaves out further states, from +3.4 up."]}}